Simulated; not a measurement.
{"material": "amorphous SiO₂/largely crystalline HfO₂ with an oxide layer of 50% La and 50% U", "family": "dipole layers between amorphous silica and largely crystalline hafnia", "design": {"dopant": "U", "codopant": "La", "share": 50}, "added_cations_1e14_per_cm2": {"La": 3.63, "U": 3.63}, "method": "Learned potentials made this structure. NEP89 quenched the two films, and PET-MAD relaxed them, and then, with every mass set to 25 u, melted the middle of the stack at 5000 K, held it at 3200 K for 4.5 ps, cooled it to 1400 K in 9 ps and then to 100 K, and relaxed it. r²SCAN at 500 eV (PAW, Γ point, dipole correction) then relaxed it for up to 12 steps, towards 0.12 eV/Å. Atoms tagged 0 stayed where the potentials put them, and those tagged 2 moved as one body. The undoped stacks' and crystalline oxides' values were calculated beforehand in the DFT code, with the same PAW files. A threshold shift is the vacuum step of a blank, which is the same stack with a layer of HfO₂, less this stack's.", "check_against_measurements": "This method missed its check: for six elements, differences between mean shifts were 0.32 V off, where 0.25 was allowed and predicting no change gives 0.44. That supports a large change's direction, and not its size. The other quantities are unchecked. No measured shift was compared for U.", "limits": "There is no silicon channel, gate metal or fixed charge, and the layer was put at the interface by hand. The potentials have no explicit long-range electrostatics. PET-MAD's energies favour large dipoles more than r²SCAN's do, so it probably exaggerates differences between layers. The slab's free faces can set its gap. The melt's height is fixed by an assumed volume for each oxide, which the added thickness mostly repeats.", "note": "This is one small glass. Its step scatters from glass to glass by 0.6 to 1.2 V, depending on the layer, so only the mean of many is a prediction. A state's shares are as the DFT code divides it among the atoms, and another division would give other shares.", "zero_of_the_shifts": "The blank only adds HfO₂ to HfO₂, which should shift nothing, yet its vacuum step lies 0.26 ± 0.05 V from that of the stack with no layer, for an unknown cause. So the zero of these shifts is unsure by about that much, and those from the blank were mostly more negative than the measured ones.", "threshold_shift_of_all_cells_V": {"mean": -0.339, "standard_error": 0.064, "cells": 125, "mean_from_the_stack_with_no_layer": -0.081}, "r2SCAN": {"vacuum_step_hafnia_less_silica_eV": -0.878, "slab_gap_eV": 1.745, "highest_filled_state_shares": {"O": 0.95, "Si": 0.0, "Hf": 0.04, "U": 0.0, "La": 0.0}, "lowest_empty_state_shares": {"O": 0.09, "Si": 0.0, "Hf": 0.0, "U": 0.91, "La": 0.0}, "threshold_shift_V": -0.739, "largest_force_left_eV_per_angstrom": 0.384, "dopants": {"La": {"effective_coordination_number": 5.45, "oxygen_bond_angstrom": 2.452, "share_of_its_oxygens_on_Si": 0.35, "share_of_its_oxygens_on_Hf": 0.6}, "U": {"effective_coordination_number": 4.58, "oxygen_bond_angstrom": 2.023, "share_of_its_oxygens_on_Si": 0.25, "share_of_its_oxygens_on_Hf": 0.5}}, "Si_O_Si_bridges": 41, "oxygens_on_one_Si": 14, "O_O_bonds": 0}, "structure_from_the_learned_potentials": {"cell_angstrom": [10.5, 10.5, 30.0], "elements": "O O O O Si O Si O O O O O Si O O Si Si Si O Si Si O O O Si O Si O O Si O O O Si O O O O O Si Si O O Si O O O O O Si Si O O O O O O Si Si O Si O O O Si Si O O Si O O Si O O Hf Hf O O O O O O O O O Hf Hf O Hf O Hf Hf Hf Hf O O Hf O Hf O O O O O O O O Hf Hf O Hf Hf Hf O O O Hf O O O O O O Hf O Hf O O O O O O Hf Hf O O O Hf O O O O Hf Hf O U O La O O La O La U U O U O O O O O O O La O O O O O", "tags": "10110000110111101011100100001110110111110001000101110100000011100101001011211212112221121211122221221211121222221122222121121111121221211112221211111111111111111111111111", "positions_angstrom": [[5.678, 6.748, 10.065], [8.443, 6.073, 7.84], [7.607, 7.624, 15.844], [5.001, 0.278, 11.723], [9.724, 2.888, 8.322], [2.887, 0.908, 8.026], [4.263, 3.494, 6.994], [10.034, 6.24, 5.83], [0.882, 8.927, 10.138], [2.051, 7.369, 12.149], [4.219, 4.968, 6.327], [8.288, 6.22, 10.412], [3.7, 1.741, 9.153], [3.35, 5.68, 10.675], [6.381, 5.499, 14.726], [7.697, 0.242, 5.851], [5.101, 9.222, 15.54], [8.454, 5.959, 6.207], [7.074, 1.652, 11.036], [3.438, 0.748, 11.927], [2.773, 5.87, 12.205], [3.634, 6.554, 8.189], [2.22, 6.694, 6.024], [9.276, 1.944, 9.576], [1.938, 1.7, 6.94], [7.77, 4.581, 5.617], [6.352, 8.117, 6.111], [4.83, 7.526, 5.967], [5.324, 3.404, 13.765], [6.021, 0.574, 10.484], [9.043, 3.11, 11.979], [3.028, 2.708, 6.238], [8.924, 8.83, 9.008], [8.598, 5.187, 9.21], [8.655, 2.882, 7.134], [7.638, 3.912, 9.68], [7.159, 7.702, 12.167], [3.153, 1.62, 13.235], [3.018, 1.687, 10.625], [8.257, 2.694, 10.652], [7.491, 9.409, 8.494], [9.236, 10.458, 5.408], [0.541, 7.594, 7.925], [2.182, 8.6, 11.085], [6.641, 9.567, 5.379], [3.904, 3.24, 8.586], [10.012, 4.357, 8.956], [6.769, 9.773, 9.906], [6.643, 8.289, 7.694], [4.076, 6.79, 9.737], [5.478, 4.983, 13.459], [5.301, 5.229, 17.246], [7.672, 0.173, 7.485], [4.538, 7.785, 16.031], [0.144, 10.117, 7.693], [0.609, 8.67, 5.524], [5.844, 3.1, 6.823], [0.024, 8.908, 8.773], [0.727, 7.261, 6.325], [7.322, 1.73, 5.299], [10.454, 9.416, 16.183], [2.464, 9.958, 11.914], [0.846, 5.184, 16.616], [1.306, 0.767, 5.768], [0.179, 10.134, 6.062], [6.854, 6.454, 11.178], [0.671, 2.4, 7.74], [6.395, 5.198, 12.104], [3.73, 6.478, 6.591], [7.495, 7.1, 5.565], [5.172, 1.112, 9.235], [7.357, 3.101, 6.206], [7.552, 7.223, 18.778], [2.235, 5.404, 20.886], [7.331, 7.177, 24.273], [1.052, 3.728, 20.583], [7.441, 8.965, 20.635], [8.478, 1.927, 24.701], [10.066, 7.166, 19.022], [8.805, 3.679, 22.888], [2.365, 3.665, 18.947], [10.162, 5.401, 20.937], [3.228, 5.424, 24.698], [0.831, 3.674, 22.695], [0.792, 8.927, 24.653], [3.594, 1.971, 19.467], [1.105, 0.193, 20.536], [8.48, 8.925, 24.701], [4.433, 1.927, 14.909], [6.079, 3.679, 22.688], [8.814, 5.476, 19.202], [7.499, 0.41, 16.677], [6.2, 7.263, 20.51], [7.331, 3.677, 24.274], [3.234, 8.931, 24.697], [6.038, 8.929, 24.642], [4.67, 8.929, 23.167], [0.923, 8.203, 16.796], [9.922, 8.928, 23.178], [3.233, 1.928, 24.697], [2.206, 1.949, 20.944], [3.55, 3.677, 22.88], [3.151, 2.661, 16.08], [8.825, 1.982, 17.209], [6.318, 1.843, 15.863], [3.554, 7.178, 22.888], [4.084, 10.428, 15.318], [4.67, 1.929, 23.167], [7.334, 0.176, 24.274], [0.789, 1.929, 24.655], [9.922, 1.928, 23.18], [2.084, 3.676, 24.278], [6.101, 0.108, 20.529], [2.125, 0.686, 18.72], [8.803, 7.18, 22.882], [6.034, 5.428, 24.645], [2.084, 7.177, 24.278], [6.08, 7.176, 22.686], [0.833, 7.18, 22.694], [2.114, 8.968, 20.348], [3.554, 0.18, 22.881], [4.85, 3.62, 19.201], [10.183, 3.676, 18.989], [2.088, 0.177, 24.279], [9.123, 9.472, 17.182], [1.074, 7.16, 20.473], [4.909, 7.099, 18.963], [2.308, 6.839, 18.846], [10.157, 2.031, 21.029], [0.786, 5.432, 24.646], [7.412, 1.891, 20.813], [8.476, 5.43, 24.697], [4.667, 5.427, 23.169], [3.626, 5.388, 19.37], [6.038, 1.93, 24.641], [10.16, 8.876, 20.983], [7.408, 5.512, 20.678], [6.254, 3.723, 20.606], [10.034, 0.23, 19.238], [8.806, 0.177, 22.888], [0.832, 0.176, 22.698], [6.081, 0.177, 22.688], [8.919, 8.903, 19.273], [9.918, 5.431, 23.173], [7.493, 0.275, 18.824], [6.391, 6.562, 16.702], [7.623, 3.666, 19.042], [8.084, 3.574, 15.181], [3.471, 8.256, 10.144], [8.202, 0.141, 14.784], [1.047, 2.425, 16.814], [10.238, 2.963, 14.854], [0.679, 2.843, 12.862], [8.821, 1.988, 19.293], [10.299, 6.544, 15.903], [4.909, 5.455, 21.021], [7.947, 9.111, 13.485], [4.972, 8.926, 21.055], [8.465, 5.357, 17.069], [4.082, 5.809, 13.21], [9.321, 9.546, 12.403], [6.037, 9.574, 16.838], [0.671, 0.293, 15.954], [9.419, 5.666, 14.494], [3.325, 8.922, 18.289], [1.71, 4.769, 12.636], [4.927, 1.907, 21.084], [9.9, 8.468, 14.903], [4.736, 0.318, 19.067], [6.057, 9.073, 14.198]]}, "structure_after_r2SCAN": {"cell_angstrom": [10.5, 10.5, 30.0], "elements": "O O O O Si O Si O O O O O Si O O Si Si Si O Si Si O O O Si O Si O O Si O O O Si O O O O O Si Si O O Si O O O O O Si Si O O O O O O Si Si O Si O O O Si Si O O Si O O Si O O Hf Hf O O O O O O O O O Hf Hf O Hf O Hf Hf Hf Hf O O Hf O Hf O O O O O O O O Hf Hf O Hf Hf Hf O O O Hf O O O O O O Hf O Hf O O O O O O Hf Hf O O O Hf O O O O Hf Hf O U O La O O La O La U U O U O O O O O O O La O O O O O", "tags": "10110000110111101011100100001110110111110001000101110100000011100101001011211212112221121211122221221211121222221122222121121111121221211112221211111111111111111111111111", "positions_angstrom": [[5.724, 6.886, 9.975], [8.443, 6.073, 7.84], [7.747, 7.999, 15.114], [4.938, 0.311, 11.651], [9.724, 2.888, 8.322], [2.887, 0.908, 8.026], [4.263, 3.494, 6.994], [10.034, 6.24, 5.83], [0.886, 9.014, 10.118], [1.903, 7.328, 12.0], [4.219, 4.968, 6.327], [8.328, 6.237, 10.397], [3.689, 1.746, 9.135], [3.424, 5.72, 10.605], [6.338, 5.694, 14.485], [7.697, 0.242, 5.851], [5.155, 9.573, 15.148], [8.454, 5.959, 6.207], [6.985, 1.707, 10.985], [3.398, 0.754, 11.888], [2.718, 5.886, 12.067], [3.634, 6.554, 8.189], [2.22, 6.694, 6.024], [9.273, 1.999, 9.627], [1.938, 1.7, 6.94], [7.77, 4.581, 5.617], [6.352, 8.117, 6.111], [4.83, 7.526, 5.967], [5.129, 3.616, 13.523], [5.979, 0.584, 10.438], [8.832, 3.211, 12.005], [3.028, 2.708, 6.238], [8.92, 8.823, 9.002], [8.605, 5.2, 9.197], [8.655, 2.882, 7.134], [7.6, 3.949, 9.622], [7.212, 7.832, 12.066], [3.072, 1.691, 13.147], [2.949, 1.659, 10.577], [8.162, 2.74, 10.613], [7.491, 9.409, 8.494], [9.236, 10.458, 5.408], [0.541, 7.594, 7.925], [2.165, 8.618, 11.046], [6.641, 9.567, 5.379], [3.904, 3.24, 8.586], [10.012, 4.357, 8.956], [6.748, 9.792, 9.886], [6.643, 8.289, 7.694], [4.116, 6.861, 9.699], [5.349, 5.182, 13.283], [5.34, 5.779, 16.946], [7.672, 0.173, 7.485], [4.651, 8.065, 15.469], [0.144, 10.117, 7.693], [0.609, 8.67, 5.524], [5.844, 3.1, 6.823], [0.024, 8.908, 8.773], [0.727, 7.261, 6.325], [7.322, 1.73, 5.299], [10.532, 9.979, 15.646], [2.459, 9.938, 11.944], [0.766, 5.728, 16.092], [1.306, 0.767, 5.768], [0.179, 10.134, 6.062], [6.886, 6.588, 11.095], [0.671, 2.4, 7.74], [6.339, 5.329, 11.974], [3.73, 6.478, 6.591], [7.495, 7.1, 5.565], [5.154, 1.11, 9.177], [7.357, 3.101, 6.206], [7.432, 7.741, 18.288], [2.111, 5.97, 20.355], [7.175, 7.743, 23.733], [0.961, 4.286, 20.063], [7.298, 9.517, 20.092], [8.323, 2.494, 24.161], [9.953, 7.692, 18.435], [8.649, 4.245, 22.348], [2.211, 4.253, 18.404], [10.034, 5.97, 20.41], [3.072, 5.99, 24.158], [0.675, 4.241, 22.155], [0.636, 9.493, 24.113], [3.479, 2.526, 18.82], [0.992, 0.763, 20.002], [8.324, 9.492, 24.161], [4.343, 2.183, 14.782], [5.923, 4.246, 22.148], [8.691, 6.01, 18.796], [7.513, 0.818, 16.204], [6.04, 7.833, 19.988], [7.175, 4.244, 23.734], [3.078, 9.497, 24.157], [5.882, 9.495, 24.102], [4.514, 9.496, 22.628], [0.996, 8.832, 16.318], [9.766, 9.494, 22.639], [3.078, 2.494, 24.157], [2.094, 2.52, 20.363], [3.394, 4.244, 22.34], [3.243, 2.932, 16.132], [8.762, 2.451, 16.701], [6.255, 2.128, 15.455], [3.399, 7.744, 22.348], [4.013, 10.687, 15.29], [4.514, 2.496, 22.627], [7.178, 0.742, 23.734], [0.634, 2.495, 24.116], [9.766, 2.495, 22.64], [1.928, 4.242, 23.738], [5.934, 0.649, 19.993], [1.954, 1.231, 18.186], [8.647, 7.747, 22.343], [5.878, 5.994, 24.105], [1.928, 7.744, 23.738], [5.925, 7.742, 22.146], [0.677, 7.746, 22.154], [1.969, 9.527, 19.827], [3.398, 0.746, 22.341], [4.704, 4.18, 18.674], [10.057, 4.205, 18.483], [1.932, 0.743, 23.739], [9.166, 9.929, 16.632], [0.96, 7.719, 19.93], [4.742, 7.697, 18.465], [2.156, 7.382, 18.309], [10.023, 2.578, 20.495], [0.63, 5.998, 24.106], [7.274, 2.444, 20.296], [8.32, 5.996, 24.157], [4.512, 5.993, 22.63], [3.511, 5.969, 18.821], [5.882, 2.496, 24.101], [10.009, 9.405, 20.429], [7.256, 6.063, 20.2], [6.085, 4.281, 20.08], [9.914, 0.787, 18.708], [8.651, 0.744, 22.348], [0.676, 0.743, 22.158], [5.926, 0.743, 22.148], [8.808, 9.444, 18.764], [9.762, 5.997, 22.633], [7.404, 0.792, 18.314], [6.44, 7.035, 16.248], [7.491, 4.221, 18.546], [8.086, 3.806, 14.314], [3.474, 8.308, 10.125], [8.261, 0.618, 14.28], [0.934, 3.005, 16.441], [10.264, 3.39, 14.406], [0.698, 2.752, 12.57], [8.671, 2.532, 18.801], [10.091, 7.084, 15.595], [4.765, 6.016, 20.477], [8.025, 9.398, 13.221], [4.821, 9.504, 20.518], [8.422, 5.956, 16.656], [3.974, 6.024, 13.126], [8.997, 10.091, 11.843], [6.217, 9.764, 16.392], [0.64, 0.89, 15.31], [9.474, 6.123, 14.107], [3.164, 9.479, 17.72], [1.766, 4.66, 12.389], [4.774, 2.454, 20.509], [10.019, 9.006, 14.354], [4.639, 0.88, 18.468], [6.013, 9.691, 13.774]]}, "run_times": ["melt and quench of 2 cells with the learned potential PET-MAD, 64 runs (170 atoms): 2,102 to 7,234 s each on 4 vCPUs (AMD EPYC, Intel Xeon).", "r²SCAN relaxation, 128 runs (170 atoms): 391 to 4,549 s each on 16 vCPUs (AMD EPYC, Intel Xeon).", "HSE06 single point, 4 runs (170 atoms): 601 to 2,364 s each on 16 vCPUs (AMD EPYC, Intel Xeon)."]}